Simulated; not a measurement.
{"formula": "Ba2LaTaO6", "space_group": "C2/m", "property": "point defect", "of": {"defect": "Zr on La's site"}, "method": {"name": "HSE06 supercell at one k-point, with the atoms held where r²SCAN left them after a search in PBEsol, and corrected for its size", "program": "VASP 6.6.1, with our DFT code for the band gap and the permittivities, and pydefect 0.10.1 for the correction"}, "notes": ["Charges from +2 to −3 were calculated, in a supercell of 60 atoms whose images lie 10.5 Å apart. There, at one mean-value k-point, away from Γ, VASP relaxed 22 defect structures with PBEsol, and then, with r²SCAN, the best at each charge that the defect held. A relaxation stops, often at its first step in the second functional, once it is predicted to gain under 4 meV more in the first or 8 meV in the second, and that gain is counted. One that runs out of steps may have up to 50 meV left. The size correction (after Kumagai and Oba) uses a static permittivity of 30 to 48 by axis.", "Only the nearest neighbours are listed, so longer bonds may be left out.", "A shallow level's depth isn't the hybrid's own, since the model takes its mass and permittivity from the study in r²SCAN. In such a compound of Ta, HSE06's gap may be too wide as well as too narrow, and the levels' depths err with it.", "The remaining notes are on the crystal's structure and ground state.", "In a wide-gap oxide of Ti, V, Nb, Ta, Mo or W, the gap in r²SCAN is typically 0 to 15% below the measured edge of absorption, by our tests."], "caution": "Some of these results are doubtful; see the notes after them.", "values": {"host_band_gap_eV": 5.1, "stable_charges": [1, 0], "further_charges_may_be_stable": true, "transition_levels": [{"charges": "+1/0", "above_valence_band_eV": 5.1, "below_conduction_band_eV": 0.0, "kind": "shallow donor"}]}, "structure": {"cell": {"a": 10.533, "b": 6.094, "c": 6.169, "beta": 125.14}, "sites": [["Ba", "4i", 0.2479, 0, 0.7412], ["La", "2a", 0, 0, 0], ["Ta", "2d", 0, 0.5, 0.5], ["O", "4i", 0.2738, 0, 0.2023], ["O", "8j", 0.0394, 0.269, 0.3145]], "relaxed_in": "r²SCAN", "starting_structure": "a calculated one from the Materials Project"}, "ground_state": {"method": "r²SCAN", "program": "our DFT code", "energy_above_hull_meV_per_atom": 0, "magnetic_order": "none"}, "notes_on_the_results": {"notes": ["VASP then ran HSE06 on four of the defect's structures and on the perfect cell, with the atoms held. Those are the states that were stable in r²SCAN or might become so, with any other spin that lay lowest in PBEsol but that neither of the two could hold, and the hybrid hasn't tested any other charge. The valence-band top is the perfect cell's highest level, moved by r²SCAN's step from its k-point to the true top, and the gap of 5.1 eV is HSE06's by our DFT code. These values leave out spin–orbit coupling, which hardly changes the ground state's gap.", "The study in r²SCAN has these doubts. At a charge of +2, but for the move of the valence-band top to HSE06's, holes are bound hardly more deeply than in the perfect crystal, if at all, and may lie on the host. So that charge isn't counted. Whether a charge more positive than +1 is stable isn't known, since that turns on an energy that this method can't give. The hybrid ran only on its structures, so a level beside a charge of +2 isn't settled here either.", "A carrier that is widely spread in r²SCAN isn't shown to be localised in the hybrid. In so small a cell its exchange with itself and the size correction then make its level too deep, so that isn't settled.", "A charge of +2 isn't counted, since its last carriers may belong to the host, and stay near the defect only in so small a cell. But it may be a real state of the defect.", "As the Fermi level rises through the gap, the defect's charge seems to go from +2 to +1, then 0. (+2/+1) isn't settled, and came out 0.40 eV above the valence-band top and 4.70 eV below the conduction-band bottom. (+1/0) is shallow: no deeper state of its electron was found, and a hydrogen-like model with a calculated band mass of 0.79 free-electron masses binds it by under 0.01 eV. No negative state was found to be stable in the gap (but no starting structure put a second electron into the first one's distortion).", "Counting from the valence-band top, the study from r²SCAN's energies, in the same gap, has (+2/+1) at 0.22 eV; (+1/0) at 4.95 eV. That study's energy at a charge of 0 isn't plain r²SCAN's, whose self-interaction tends to spread a carrier. The trapped electron's energy is taken from its orbital, as calculated in the same structure without that carrier. Not all of that study's levels are settled.", "At a charge of +1, it has 6 O at 2.13 to 2.16 Å, where La had 6 O at 2.39 Å. At a charge of +2, with one unpaired electron and 53% of the atoms' spin on four O, it has 6 O at 2.12 to 2.16 Å, where La had 6 O at 2.39 Å.", "Where Zr has a partly filled d or f shell, its levels are less sure, since its structures and spins come from semilocal functionals, and a hybrid too can misplace such a shell. At a charge of −1 the extra electrons spread widely from each of the search's usual starting structures that settled in PBEsol, whose conduction band lies too low. So four distorted starting structures were relaxed again at a k-point where that band lies 0.06 eV higher. None gave a settled structure with those electrons localised in the gap. A DX centre isn't ruled out.", "These further numbers aren't settled. Another state at a charge of 0 isn't counted, since a carrier has a wide orbital, which in so small a cell gains too much by exchange with itself. If it is counted, then by HSE06's own states, at +2, +1 and 0, (+1/0) lies 0.21 eV inside the conduction band. The energy of so spread an electron depends on the cell. At its one k-point, the perfect crystal's lowest empty level lies 0.38 eV above the conduction-band bottom, and the electron gains up to 0.13 eV by exchange with itself."], "on_the_method": {"known_error": "Twenty donors' levels were 0.13 eV from measured ones on average, but the eight deeper than 0.1 eV were 0.3 off and the worst 1.2."}}, "run_times": {"this_property": ["Our DFT code, r²SCAN single point (10 atoms, 60 k-points): 7 s on 4 vCPUs (AMD EPYC).", "Our DFT code, HSE06 single point with band energies (10 atoms, 3×3×3 k-mesh, bands at 8 k-points): 31 s on 16 vCPUs (AMD EPYC).", "Our DFT code, r²SCAN single point with band energies (10 atoms, 5×5×5 k-mesh, bands at 4 k-points): 15 s on 4 vCPUs (Intel Xeon).", "Our DFT code, r²SCAN DFPT Γ-point phonons, permittivity and Born charges with their ground state (10 atoms, 60 k-points, further k-points of its own for the field's response): 18 s on 16 vCPUs (AMD EPYC).", "pydefect, finite-size charge corrections, 34 runs: 2 to 3 s each on 4 vCPUs, summing to 80 s.", "Its runs, timed or not, include those on the perfect crystal, and the semilocal search for the defect's structures."]}}